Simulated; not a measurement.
{"formula": "YNbN2", "space_group": "P6_3/mmc", "property": "relaxed structure and formation energy", "method": {"name": "r²SCAN", "program": "dft", "known_error": "On compounds other than oxides and halides in our tests, it missed measured formation enthalpies by 0.06 eV per atom and volumes by 1.6% on average. Its competing phases and elements may have used any of our builds. Put on one zero, their energies agreed within 0.13 meV per atom in nine of ten, but about one magnetic run in fifty ended in another state."}, "notes": ["A learned potential took the relaxation's first steps, and DFT finished it. No distortion of lower symmetry was looked for, except any that an order of spins or orbitals brings, so the crystal may be unstable against one.", "The hull is built from a list of measured and predicted phases of these elements, in the same method. Most of those were relaxed by a learned potential and then loosely by DFT, which in a few left the potential's cell as it was.", "In our tests the cohesive energies of 22 transition metals missed by 0.4 eV per atom on average, and a compound carries its elements' errors in proportion.", "The formation energy is relative to hcp Y (ferromagnetic in r²SCAN, unlike the real metal; the moments lower that metal by about 40 meV per Y atom), bcc Nb and N₂ molecules.", "Our list of phases has no other structure of this formula, so none was compared."], "caution": "Some of these results are doubtful; see the notes after them.", "values": {"formation_energy_eV_per_atom": -1.649, "energy_above_hull_meV_per_atom": 0, "cohesive_energy_eV_per_atom": 6.68, "band_gap_eV": 0.07, "gap_is_direct": false, "least_direct_gap_eV": 0.43, "density_g_per_cm3": 7.16, "volume_Å3_per_atom": 12.17, "magnetic_order": "none", "dimensions_of_bonding": 3, "is_polar": false, "nearest_neighbours_Å": {"Nb–N": 2.26, "Y–N": 2.35}, "neighbours": {"Y": "6 N at 2.35 Å, 6 Y at 3.19 Å and 6 Nb at 3.32 Å [YN₆ octahedron, angles 85 to 95°]", "Nb": "6 N at 2.26 Å, 6 Nb at 3.19 Å and 6 Y at 3.32 Å [NbN₆ trigonal prism]", "N": "3 Nb at 2.26 Å and 3 Y at 2.35 Å"}, "lowest_mixture_of_other_formulas": [{"formula": "YN", "space_group": "Fm-3m", "share_of_atoms": 0.5, "formation_energy_eV_per_atom": -1.959, "structure_is_from": "the Materials Project"}, {"formula": "NbN", "space_group": "P-62m", "share_of_atoms": 0.5, "formation_energy_eV_per_atom": -1.338, "structure_is_by_analogy": true}], "energy_above_that_mixture_meV_per_atom": 0}, "structure": {"cell": {"a": 3.188, "c": 11.062}, "sites": [["Y", "2a", 0, 0, 0], ["Nb", "2c", "1/3", "2/3", 0.25], ["N", "4f", "1/3", "2/3", 0.632]], "relaxed_in": "r²SCAN", "before_relaxation": {"source": "a calculated one, made by putting other elements into a structure from the Materials Project or the Crystallography Open Database and relaxing it with the learned potential PET-OMat", "space_group": "P6_3/mmc", "cell": {"a": 3.206, "c": 11.077}, "sites": [["Y", "2a", 0, 0, 0], ["Nb", "2c", "1/3", "2/3", 0.25], ["N", "4f", "1/3", "2/3", 0.6317]]}}, "notes_on_the_results": {"notes": ["With a gap as narrow as this crystal's, r²SCAN can put the wrong valley lowest, as it does in Ge.", "Through its 6 N, Y shares edges with 6 Y and 6 Nb, and corners with 6 Nb. Through its 6 N, Nb shares edges with 6 Y and 6 Nb, and corners with 6 Y.", "The relaxed crystal is itself among the listed phases, one from our own calculations.", "No lower state came from starting with parallel spins.", "The band gap is indirect, from Γ to M. The least direct gap lies at Γ.", "In r²SCAN, a gap as narrow as this crystal's is often half the real one, or less."]}, "run_times": {"relaxation_and_ground_state": ["r²SCAN single point, 6 runs (8 atoms): from 4 s (1,280 k-points) to 6 s (484 k-points, light settings) on 4 vCPUs, summing to 30 s.", "r²SCAN relaxation (8 atoms, 243 k-points, 6 steps): 8 s on 4 vCPUs (Intel Xeon Platinum 8488C).", "r²SCAN single point with band energies, 2 runs (8 atoms, 576 k-points): 8 s (bands at 19 k-points) and 14 s (bands at 204 k-points) on 4 vCPUs (Intel Xeon).", "Together these used 4.0 vCPU-minutes."]}}